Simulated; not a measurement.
{"material": "Gd₃Si₅ on O-terminated diamond(001)", "family": "contacts to diamond", "design": {"semiconductor": "diamond", "face": "(001)", "contact": "Gd3Si5", "termination": "O"}, "name": "Gd₃Si₅ on O-terminated diamond(001)", "semiconductor": "diamond", "semiconductor_face": "(001)", "contact": "Gd3Si5", "contact_structure": "AlB₂ type with ordered vacancies", "contact_space_group": "P-62m", "spin": "none, so any magnetic order is left out", "terminating_element": "O", "segregated_element": null, "method": "Periodic cells of alternating semiconductor and contact, each with two interfaces and its own orientation of the contact, which takes the strain. The learned potential PET-MAD chose each cell's endings and arrangement. Our DFT code then relaxed all but the semiconductor's middle in r²SCAN (PAW, 480 eV). A barrier joins r²SCAN's Fermi level to the bulk's HSE06 band edges through the electrostatic potential in that middle, with spin–orbit coupling in the valence edge. It and the interface energy are means of the cell's two interfaces. The interface energy is against the bulk semiconductor and the strained contact, whose strain energy is the learned potential's, at the chemical potentials given, which are in the middle of any range that is left free, and against the pure element for any added atoms. That with no reservoir has each cell at the potentials that favour it least, of those that the two crystals allow. A relaxation has settled once its forces are under 0.12 eV/Å and the next step promises under 0.03 eV, or once they are under 0.35 eV/Å and two steps have gained under 0.03 eV.", "check_against_measurements": {"summary": "This method failed its comparison with measurements on such contacts. Against published hole barriers of 38 contacts on bare or terminated diamond, it was 0.62 eV off (root mean square), and 0.31 eV too high on average. The difference between two contacts or terminations was 0.66 eV off, which ties with the 0.67 eV of predicting none. Compounds and interface energies are unchecked. That comparison came before terminated faces were made to keep their order, and a rerun of most of those cases was no better. The calculated gap is 5.30 eV, against a measured 5.47 (as quoted by Baumann and Nemanich, Journal of Applied Physics 83, 2072, 1998). So these values are this method's, and aren't known to be a real contact's.", "properties": {}}, "known_limit": "Where our DFT code holds a lanthanide's 4f shell in the core, it uses pslibrary's PAW files with an added f projector. That projector was set by agreement with VASP, so a repeat in VASP isn't wholly independent.", "notes": ["with one cell, the barrier is that of the arrangement found, and another search could give a different one", "the interface energy includes the added atoms' binding, against their own gas or crystal, so it can be negative", "the 4f electrons of Gd are held in the core, as for a trivalent atom", "every interface is clean and at 0 K; the search lets the outer 3 to 4 Å of each crystal mix, which for a reactive metal can take up most or all of the contact, as that may be only 11 Å thick", "the search is short and can miss the lowest arrangement, and the barriers have no image lowering or band bending", "the k-mesh is shifted to leave out the zone's centre, so states at a band's very edge aren't sampled; a negative barrier means that the Fermi level lies in the band, and its size is rough", "VASP supplied the band edges' small steps from the k-mesh to the true extrema, and the spin–orbit shift", "the learned potential was given Y in place of Gd", "each face has one terminating atom for each of its outer atoms, and the search favoured arrangements that keep that layer on it under the contact"], "electron_barrier_eV": 2.91, "hole_barrier_eV": 2.39, "hse06_band_gap_eV": 5.3, "interface_energy_J_per_m2": -3.34, "interface_energy_with_no_reservoir_J_per_m2": -3.19, "values_are": "means over the cells", "cells_without_a_result": 0, "barrier_standard_error_eV": 0.52, "barrier_standard_error_is": "from the 0.52 eV by which such a contact's cells usually scatter", "chemical_potentials_against_the_elements_eV": {"C": 0.0, "Gd": -0.98, "Si": -0.59}, "cells": [{"contact_face": "(10-11)", "contact_strains_percent": [6.3, -0.4], "area_angstrom2": 50.7, "formula": "C152Gd13O16Si20", "electron_barrier_eV": 2.91, "hole_barrier_eV": 2.39, "interface_energy_J_per_m2": -3.34, "rough_electron_barriers_at_the_semiconductors_upper_and_lower_faces_from_the_field_in_its_middle_eV": [3.09, 2.74], "k_mesh": [4, 4, 1], "largest_force_eV_per_angstrom": 0.312, "relaxation_settled": true, "thickest_mixed_layer_angstrom": 0.0, "contact_atoms": 33, "contact_atoms_over_3.6_angstrom_from_the_semiconductors": 27, "structure_from_the_learned_potential": {"lattice_angstrom": [[-5.035, 5.035, 0.0], [-2.518, -7.553, 0.0], [1.61, -2.201, 34.421]], "species": ["Si", "Si", "Gd", "Si", "Si", "Gd", "Gd", "Si", "O", "O", "O", "O", "O", "O", "O", "O", "C", "C", "C", "C", "C", "C", "C", "C", "C", "C", "C", "C", "C", "C", "C", "C", "C", "C", "C", "C", "C", "C", "C", "C", "C", "C", "C", "C", "C", "C", "C", "C", "C", "C", "C", "C", "C", "C", "C", "C", "C", "C", "C", "C", "C", "C", "C", "C", "C", "C", "C", "C", "C", "C", "C", "C", "C", "C", "C", "C", "C", "C", "C", "C", "C", "C", "C", "C", "C", "C", "C", "C", "C", "C", "C", "C", "C", "C", "C", "C", "C", "C", "C", "C", "C", "C", "C", "C", "C", "C", "C", "C", "C", "C", "C", "C", "C", "C", "C", "C", "C", "C", "C", "C", "C", "C", "C", "C", "C", "C", "C", "C", "C", "C", "C", "C", "C", "C", "C", "C", "C", "C", "C", "C", "C", "C", "C", "C", "C", "C", "C", "C", "C", "C", "C", "C", "C", "C", "C", "C", "C", "C", "C", "C", "C", "C", "C", "C", "C", "C", "C", "C", "O", "O", "O", "O", "O", "O", "O", "O", "Si", "Gd", "Gd", "Si", "Si", "Gd", "Si", "Si", "Gd", "Si", "Gd", "Si", "Si", "Gd", "Si", "Si", "Gd", "Si", "Gd", "Si", "Si", "Gd", "Si", "Si", "Gd"], "cartesian_positions_angstrom": [[-5.118, -1.319, -13.557], [-1.738, -4.566, -13.349], [-0.457, 0.248, -13.176], [-2.97, -1.031, -12.484], [-3.076, 1.332, -11.84], [-5.12, -0.888, -10.62], [-2.681, -3.516, -10.519], [-2.74, 1.384, -9.581], [-3.95, -2.362, -9.308], [-1.448, 0.231, -9.276], [-3.917, -4.995, -9.227], [-1.252, -2.133, -9.225], [-6.303, 0.564, -9.208], [-3.819, 0.065, -9.182], [-6.256, -3.696, -8.767], [-6.333, -1.484, -8.759], [-3.675, 2.561, -8.113], [-6.314, -0.179, -8.068], [-1.238, -2.392, -8.03], [-3.804, -2.047, -7.97], [-1.285, 0.443, -7.94], [-6.29, -2.586, -7.919], [-3.787, -0.408, -7.882], [-3.769, -5.4, -7.89], [-4.996, 2.497, -7.232], [-2.508, -2.452, -7.186], [-2.512, -5.086, -7.144], [-5.059, -0.074, -7.122], [-2.527, -7.536, -7.104], [-2.507, 2.502, -7.102], [-2.528, 0.016, -7.085], [-5.022, -2.484, -7.081], [-2.523, -3.77, -6.3], [-5.038, 1.243, -6.293], [-5.04, 3.772, -6.258], [-4.995, -3.777, -6.243], [-2.46, -1.246, -6.202], [-2.574, 1.262, -6.191], [-2.492, -6.303, -6.188], [-5.075, -1.267, -6.167], [-1.262, -3.771, -5.385], [-6.285, -3.774, -5.356], [-3.764, -3.777, -5.352], [-3.801, 1.26, -5.331], [-1.235, -1.273, -5.329], [-1.265, 1.256, -5.324], [-3.766, -1.254, -5.324], [-6.304, -1.258, -5.292], [-3.788, 2.525, -4.454], [-1.255, -2.526, -4.456], [-3.769, -5.037, -4.451], [-3.768, -2.519, -4.449], [-6.3, 0.008, -4.45], [-3.784, 0.002, -4.44], [-1.25, -0.004, -4.444], [-6.298, -2.521, -4.44], [-2.518, -5.036, -3.561], [-2.518, -2.518, -3.561], [-2.518, 0.0, -3.561], [-5.036, -2.518, -3.561], [-5.036, 0.0, -3.561], [-5.036, 2.518, -3.561], [-2.518, -7.553, -3.561], [-5.036, -5.036, -3.561], [-2.518, -3.777, -2.67], [-2.518, -1.259, -2.67], [-2.518, 1.259, -2.67], [-5.036, -1.259, -2.67], [-5.036, 1.259, -2.67], [-5.036, 3.777, -2.67], [-2.518, -6.294, -2.67], [-5.036, -3.777, -2.67], [-6.294, -1.259, -1.78], [-6.294, 1.259, -1.78], [-1.259, -1.259, -1.78], [-3.777, -3.777, -1.78], [-3.777, -1.259, -1.78], [-3.777, 1.259, -1.78], [-6.294, -3.777, -1.78], [-1.259, 1.259, -1.78], [-6.294, 0.0, -0.89], [-1.259, -2.518, -0.89], [-1.259, 0.0, -0.89], [-3.777, -2.518, -0.89], [-3.777, 0.0, -0.89], [-3.777, 2.518, -0.89], [-6.294, -2.518, -0.89], [-3.777, -5.036, -0.89], [-5.036, -2.518, 0.0], [-5.036, 0.0, 0.0], [-5.036, 2.518, 0.0], [-2.518, -5.036, 0.0], [-2.518, -2.518, 0.0], [-2.518, 0.0, 0.0], [-5.036, -5.036, 0.0], [-2.518, -7.553, 0.0], [-5.036, -1.259, 0.89], [-5.036, 1.259, 0.89], [-5.036, 3.777, 0.89], [-2.518, -3.777, 0.89], [-2.518, -1.259, 0.89], [-2.518, 1.259, 0.89], [-5.036, -3.777, 0.89], [-2.518, -6.294, 0.89], [-3.777, -3.777, 1.78], [-3.777, -1.259, 1.78], [-3.777, 1.259, 1.78], [-6.294, -1.259, 1.78], [-6.294, 1.259, 1.78], [-1.259, -1.259, 1.78], [-1.259, 1.259, 1.78], [-6.294, -3.777, 1.78], [-3.777, -2.518, 2.67], [-3.777, 0.0, 2.67], [-3.777, 2.518, 2.67], [-6.294, 0.0, 2.67], [-1.259, -2.518, 2.67], [-1.259, 0.0, 2.67], [-3.777, -5.036, 2.67], [-6.294, -2.518, 2.67], [-2.518, -5.036, 3.561], [-2.518, -2.518, 3.561], [-2.518, 0.0, 3.561], [-5.036, -2.518, 3.561], [-5.036, 0.0, 3.561], [-5.036, 2.518, 3.561], [-2.518, -7.553, 3.561], [-5.036, -5.036, 3.561], [-2.524, -1.258, 4.435], [-2.525, 1.264, 4.443], [-2.516, -3.781, 4.437], [-5.04, -3.775, 4.449], [-5.041, -1.26, 4.455], [-2.518, -6.303, 4.455], [-5.042, 1.265, 4.454], [-5.039, 3.776, 4.458], [-3.775, -3.781, 5.302], [-1.274, -1.262, 5.318], [-3.769, -1.242, 5.326], [-3.77, 1.286, 5.332], [-1.272, 1.256, 5.338], [-6.301, -1.277, 5.36], [-6.306, 1.243, 5.344], [-6.29, -3.777, 5.374], [-3.767, -2.533, 6.172], [-3.766, 0.067, 6.2], [-3.777, -5.012, 6.208], [-1.289, -2.501, 6.204], [-1.3, -0.043, 6.217], [-6.301, -0.049, 6.241], [-3.755, 2.52, 6.272], [-6.296, -2.518, 6.297], [-5.001, 0.018, 7.086], [-2.553, -2.511, 7.088], [-2.544, -5.07, 7.112], [-5.054, 2.484, 7.11], [-4.954, -2.493, 7.128], [-2.542, 0.026, 7.142], [-0.081, -0.031, 7.166], [-4.979, -5.013, 7.183], [-4.617, -1.205, 7.905], [-2.52, -3.788, 7.93], [-5.175, 3.702, 7.942], [-5.112, 1.24, 7.945], [-2.952, -6.333, 7.988], [-2.964, -1.235, 7.986], [-2.125, 1.275, 8.024], [-4.833, -3.705, 8.062], [-1.343, -3.824, 8.708], [-3.602, -3.77, 8.791], [-5.722, -3.527, 9.101], [-5.434, 3.548, 9.142], [-5.049, -1.051, 9.238], [-2.658, -1.26, 9.286], [-2.483, -6.46, 9.329], [-2.574, 1.333, 9.347], [-6.062, -2.115, 9.993], [-4.647, 1.364, 10.168], [-1.522, -0.146, 10.666], [-2.647, -2.593, 12.066], [-4.015, -0.61, 12.277], [-5.379, -3.36, 12.596], [-5.532, 2.864, 12.916], [-2.74, 1.236, 13.35], [-6.675, 0.155, 13.67], [-0.471, 0.029, 13.992], [-3.008, -1.381, 14.819], [-4.186, -4.223, 15.22], [-5.874, -2.414, 15.303], [-4.446, 2.399, 15.738], [-2.143, -3.857, 16.399], [-5.329, -0.397, 16.47], [-3.231, -6.585, 16.919], [-1.959, -1.748, 17.478], [-4.668, -3.009, 18.028], [-3.322, 1.634, 18.451], [-4.899, 3.481, 18.549], [-6.067, 0.717, 19.163], [-3.897, -5.51, 19.73], [-7.1, -2.041, 19.689], [-2.445, -0.726, 20.094]]}, "structure_relaxed_in_r2scan": {"lattice_angstrom": [[-5.035, 5.035, 0.0], [-2.518, -7.553, 0.0], [1.407, -2.147, 34.52]], "species": ["Si", "Si", "Gd", "Si", "Si", "Gd", "Gd", "Si", "O", "O", "O", "O", "O", "O", "O", "O", "C", "C", "C", "C", "C", "C", "C", "C", "C", "C", "C", "C", "C", "C", "C", "C", "C", "C", "C", "C", "C", "C", "C", "C", "C", "C", "C", "C", "C", "C", "C", "C", "C", "C", "C", "C", "C", "C", "C", "C", "C", "C", "C", "C", "C", "C", "C", "C", "C", "C", "C", "C", "C", "C", "C", "C", "C", "C", "C", "C", "C", "C", "C", "C", "C", "C", "C", "C", "C", "C", "C", "C", "C", "C", "C", "C", "C", "C", "C", "C", "C", "C", "C", "C", "C", "C", "C", "C", "C", "C", "C", "C", "C", "C", "C", "C", "C", "C", "C", "C", "C", "C", "C", "C", "C", "C", "C", "C", "C", "C", "C", "C", "C", "C", "C", "C", "C", "C", "C", "C", "C", "C", "C", "C", "C", "C", "C", "C", "C", "C", "C", "C", "C", "C", "C", "C", "C", "C", "C", "C", "C", "C", "C", "C", "C", "C", "C", "C", "C", "C", "C", "C", "O", "O", "O", "O", "O", "O", "O", "O", "Si", "Gd", "Gd", "Si", "Si", "Gd", "Si", "Si", "Gd", "Si", "Gd", "Si", "Si", "Gd", "Si", "Si", "Gd", "Si", "Gd", "Si", "Si", "Gd", "Si", "Si", "Gd"], "cartesian_positions_angstrom": [[-5.054, -1.402, -13.6], [-1.677, -4.659, -13.44], [-0.369, 0.185, -13.244], [-2.927, -1.016, -12.537], [-2.978, 1.368, -11.87], [-5.132, -0.842, -10.729], [-2.683, -3.497, -10.604], [-2.736, 1.38, -9.624], [-3.946, -2.359, -9.318], [-1.432, 0.242, -9.273], [-3.919, -4.999, -9.224], [-1.244, -2.102, -9.212], [-6.329, 0.591, -9.186], [-3.816, 0.086, -9.19], [-6.251, -3.682, -8.77], [-6.325, -1.469, -8.77], [-3.675, 2.587, -8.099], [-6.315, -0.179, -8.082], [-1.232, -2.375, -8.024], [-3.804, -2.053, -7.987], [-1.284, 0.45, -7.942], [-6.285, -2.572, -7.929], [-3.784, -0.398, -7.904], [-3.774, -5.397, -7.897], [-4.988, 2.501, -7.22], [-2.51, -2.455, -7.189], [-2.508, -5.084, -7.152], [-5.056, -0.071, -7.133], [-2.525, -7.527, -7.112], [-2.51, 2.506, -7.099], [-2.529, 0.018, -7.09], [-5.023, -2.477, -7.089], [-2.524, -3.772, -6.302], [-5.041, 1.24, -6.289], [-5.033, 3.779, -6.258], [-4.996, -3.77, -6.247], [-2.468, -1.242, -6.208], [-2.576, 1.264, -6.194], [-2.499, -6.296, -6.189], [-5.07, -1.263, -6.171], [-1.266, -3.776, -5.388], [-6.284, -3.771, -5.354], [-3.764, -3.772, -5.36], [-3.8, 1.26, -5.338], [-1.236, -1.272, -5.338], [-1.27, 1.257, -5.323], [-3.77, -1.257, -5.33], [-6.303, -1.258, -5.301], [-3.786, 2.521, -4.456], [-1.255, -2.527, -4.462], [-3.773, -5.031, -4.453], [-3.768, -2.518, -4.453], [-6.298, 0.006, -4.45], [-3.783, 0.001, -4.447], [-1.254, -0.006, -4.446], [-6.296, -2.519, -4.441], [-2.518, -5.036, -3.561], [-2.518, -2.518, -3.561], [-2.518, 0.0, -3.561], [-5.036, -2.518, -3.561], [-5.036, 0.0, -3.561], [-5.036, 2.518, -3.561], [-2.518, -7.553, -3.561], [-5.036, -5.036, -3.561], [-2.518, -3.777, -2.67], [-2.518, -1.259, -2.67], [-2.518, 1.259, -2.67], [-5.036, -1.259, -2.67], [-5.036, 1.259, -2.67], [-5.036, 3.777, -2.67], [-2.518, -6.294, -2.67], [-5.036, -3.777, -2.67], [-6.294, -1.259, -1.78], [-6.294, 1.259, -1.78], [-1.259, -1.259, -1.78], [-3.777, -3.777, -1.78], [-3.777, -1.259, -1.78], [-3.777, 1.259, -1.78], [-6.294, -3.777, -1.78], [-1.259, 1.259, -1.78], [-6.294, 0.0, -0.89], [-1.259, -2.518, -0.89], [-1.259, 0.0, -0.89], [-3.777, -2.518, -0.89], [-3.777, 0.0, -0.89], [-3.777, 2.518, -0.89], [-6.294, -2.518, -0.89], [-3.777, -5.036, -0.89], [-5.036, -2.518, 0.0], [-5.036, 0.0, 0.0], [-5.036, 2.518, 0.0], [-2.518, -5.036, 0.0], [-2.518, -2.518, 0.0], [-2.518, 0.0, 0.0], [-5.036, -5.036, 0.0], [-2.518, -7.553, 0.0], [-5.036, -1.259, 0.89], [-5.036, 1.259, 0.89], [-5.036, 3.777, 0.89], [-2.518, -3.777, 0.89], [-2.518, -1.259, 0.89], [-2.518, 1.259, 0.89], [-5.036, -3.777, 0.89], [-2.518, -6.294, 0.89], [-3.777, -3.777, 1.78], [-3.777, -1.259, 1.78], [-3.777, 1.259, 1.78], [-6.294, -1.259, 1.78], [-6.294, 1.259, 1.78], [-1.259, -1.259, 1.78], [-1.259, 1.259, 1.78], [-6.294, -3.777, 1.78], [-3.777, -2.518, 2.67], [-3.777, 0.0, 2.67], [-3.777, 2.518, 2.67], [-6.294, 0.0, 2.67], [-1.259, -2.518, 2.67], [-1.259, 0.0, 2.67], [-3.777, -5.036, 2.67], [-6.294, -2.518, 2.67], [-2.518, -5.036, 3.561], [-2.518, -2.518, 3.561], [-2.518, 0.0, 3.561], [-5.036, -2.518, 3.561], [-5.036, 0.0, 3.561], [-5.036, 2.518, 3.561], [-2.518, -7.553, 3.561], [-5.036, -5.036, 3.561], [-2.523, -1.257, 4.438], [-2.516, 1.264, 4.444], [-2.513, -3.782, 4.443], [-5.036, -3.775, 4.452], [-5.039, -1.259, 4.456], [-2.517, -6.303, 4.459], [-5.035, 1.264, 4.456], [-5.032, 3.777, 4.459], [-3.774, -3.775, 5.314], [-1.269, -1.266, 5.321], [-3.771, -1.239, 5.329], [-3.763, 1.285, 5.336], [-1.268, 1.252, 5.339], [-6.296, -1.278, 5.366], [-6.301, 1.243, 5.348], [-6.285, -3.778, 5.378], [-3.764, -2.525, 6.185], [-3.763, 0.067, 6.211], [-3.772, -5.017, 6.204], [-1.279, -2.507, 6.207], [-1.294, -0.043, 6.215], [-6.29, -0.047, 6.252], [-3.752, 2.519, 6.275], [-6.286, -2.522, 6.299], [-4.995, 0.012, 7.105], [-2.545, -2.508, 7.097], [-2.542, -5.072, 7.117], [-5.053, 2.486, 7.108], [-4.955, -2.495, 7.149], [-2.529, 0.021, 7.15], [-0.072, -0.023, 7.16], [-4.974, -5.012, 7.184], [-4.609, -1.212, 7.932], [-2.503, -3.79, 7.927], [-5.18, 3.71, 7.93], [-5.11, 1.246, 7.95], [-2.946, -6.332, 7.991], [-2.939, -1.243, 8.007], [-2.123, 1.276, 8.022], [-4.827, -3.715, 8.082], [-1.338, -3.828, 8.706], [-3.585, -3.785, 8.778], [-5.694, -3.565, 9.134], [-5.451, 3.574, 9.121], [-5.049, -1.058, 9.249], [-2.647, -1.279, 9.298], [-2.496, -6.445, 9.327], [-2.558, 1.319, 9.333], [-6.081, -2.129, 9.997], [-4.643, 1.377, 10.212], [-1.496, -0.133, 10.761], [-2.755, -2.698, 12.078], [-4.063, -0.688, 12.264], [-5.465, -3.469, 12.602], [-5.616, 2.732, 12.909], [-2.673, 1.143, 13.511], [-6.808, 0.002, 13.664], [-0.512, -0.168, 14.014], [-3.119, -1.476, 14.85], [-4.296, -4.259, 15.233], [-5.979, -2.5, 15.278], [-4.583, 2.294, 15.745], [-2.254, -3.941, 16.399], [-5.465, -0.523, 16.485], [-3.352, -6.694, 16.906], [-2.035, -1.849, 17.499], [-4.76, -3.098, 18.035], [-3.411, 1.563, 18.496], [-5.007, 3.399, 18.603], [-6.206, 0.66, 19.194], [-4.014, -5.577, 19.798], [-7.265, -2.094, 19.726], [-2.572, -0.777, 20.134]]}}], "notes_on_the_results": {"notes": ["the search could add or remove atoms at the chemical potentials given, as if from a reservoir, and the interface energy includes what that gained; had the two crystals been their only source, with pure elements left over, the same cells would give −3.19 J/m², or less if those elements reacted in turn"]}, "run_times": ["structure search with the learned potential PET-MAD (201 atoms): 1,945 s on 16 vCPUs (AMD EPYC).", "r²SCAN relaxation in our DFT code (201 atoms): 522 s on 16 vCPUs (AMD EPYC).", "r²SCAN single point in our DFT code (201 atoms): 335 s on 16 vCPUs (AMD EPYC)."]}